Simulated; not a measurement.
{"step": "CH3C(CH3)NCCH3* → CH3C(CH2)NCCH3* + H*", "face": "θ-CuAl₂(001)", "about": "Part of a network of reactions for the thermal atomic layer deposition of CuAl2 on itself. The slab was cut from the crystal at rev-vdW-DF2's lattice (a = 6.044, c = 4.870 Å), and is 7.1 Å thick, with its lowest 55% of atoms held and Al outermost. In rev-vdW-DF2 it had the lowest surface energy of 29 endings of 9 low-index faces that aren't polar, each in its smallest cell, at chemical potentials midway between those of the film's equilibria with its two neighbouring solids. In rev-vdW-DF2's tests of this slab with Cl, CO and an adatom, a finer k-mesh than the energies' moved an energy of adsorption by up to 0.07 eV (5.8%), a wider cell (where the site was the same) by 0.02 eV (1.8%), and more held layers by 0.10 eV (8.0%), where the percentages are of those energies' mean size. The film is taken to be this form of the crystal, though it may grow in another, or be amorphous.", "method": "Plane-wave PAW DFT in our DFT code. rev-vdW-DF2 made the structures and vibrations, from starts that learned potentials proposed, and r²SCAN+rVV10, optB88-vdW and RPBE are single points on those structures. optB88-vdW is close kin to rev-vdW-DF2, so their agreement shows little, and RPBE has no dispersion, so it binds large fragments too weakly. A star marks what is adsorbed. Each fragment is alone in its cell on a clean face, where a film that grows is crowded and rough. Energies are electronic, with no zero-point energy unless they say so. The slab is Al64Cu24, with its lowest 48 atoms held, in a cell of 1.46 nm² by 25 Å, with a dipole correction. Its k-mesh is 3×3 for structures and 3×3 for energies, which are extrapolated from a Gaussian smearing of 0.2 eV. Each energy had a search for lower electronic states. rev-vdW-DF2's also tested for a magnet, and the other methods have spin only where it found one. Wavenumbers are with the slab held still, so by the reduced mass the stretch of a bond to one of its atoms is too low, by up to about half where that atom is much the lighter. Reactants and products are each at their lowest found, and apart, from runs that aren't among those timed here. Atoms count as bonded within 1.22 times the sum of their covalent radii plus 0.1 Å, and hollows of different stacking aren't told apart.", "search": "The learned potential PET-MAD began 18 scans and 40 guesses with the bonds half made, and refined the lowest, which it also tried at 24 other places. Another learned potential climbed from 32 copies of the lowest tops. DFT tried 2 of the lowest paths, and a lower one may exist. Moves between sites and conformers are taken to be faster than the step. One calculator jumped between all these structures, which is the likely cause of any warning on its trajectory's energy.", "known_errors": ["Against 15 barriers of small molecules on Ru, Rh, Ir and NiAl, derived from measurements (three are those of functionals that match molecular beams, one of them RPBE), the mean absolute error was 0.41 eV (46% of the mean size) in rev-vdW-DF2, 0.50 (55%) in r²SCAN+rVV10, 0.35 (39%) in optB88-vdW and 0.16 (18%) in RPBE. On average rev-vdW-DF2 put the 7 from the gas 0.56 eV (77%) too low, the 5 splittings on the surface 0.29 eV (31%) too low and the 3 recombinations 0.28 eV (22%) too high. In rev-vdW-DF2, 29 differences between them of over 0.2 eV (0.87 on average) were 58% off, and 86% had the right sign. So rev-vdW-DF2 missed our pass mark (0.2 eV and 25%, with differences under 50% off and 85% right in sign). RPBE met it. Trends between faces are barely tested. No measured case had a halogen, a precursor or a large ligand, or was on Mo or a silicide.", "A random 162 steps were searched again on PET-MAD alone, about three times as hard and from another seed. In rev-vdW-DF2 its top was over 0.1 eV lower (about 14% of a typical barrier) in 24, and that much higher in 11. Only 10 of the lower ones were converged saddles that lead to the products, and those were at most 0.5 eV lower.", "As a test of the program alone, VASP made r²SCAN+rVV10 single points on the same structures for 1099 steps of smaller fragments without spin. Its barriers differed from our DFT code's by a mean 0.004 eV (0.6% of their mean size), and by at most 0.03."], "outcome": "The top is a saddle that was converged on DFT's forces, with a negative curvature along its mode. DFT relaxations from its two sides gave the structures before and after it. Those could stop at 0.05 eV/Å, so either may be a shelf and no true minimum.", "top_above_the_reactants_eV": {"rev-vdW-DF2": 1.02, "r²SCAN+rVV10": 1.19, "optB88-vdW": 0.98, "RPBE": 1.14, "range": "0.21 eV, 19% of their mean size (0.21 eV without RPBE)"}, "reaction_energy_eV": {"rev-vdW-DF2": 0.13, "r²SCAN+rVV10": 0.24, "optB88-vdW": 0.05, "RPBE": 0.29, "range": "0.24 eV, 135% of their mean size (0.19 eV without RPBE)", "signs": "agree"}, "rates": {"about": "By transition-state theory, at kT/h over the highest in free energy of the top and the two sides, with no tunnelling, diffusion or count of equivalent paths. Where two fragments meet, a constant is per site, and is to be multiplied by both coverages. The adsorbate's atoms vibrate harmonically on a rigid slab, with imaginary modes and those under 50 cm⁻¹ raised to that, which understates the entropy of what is loosely bound.", "°C": [200, 300, 400], "forward": {"rev-vdW-DF2_zero_point_change_to_the_top_eV": -0.2, "rev-vdW-DF2_prefactor_over_the_top_at_300_°C_per_s": "2.1e+12", "log10_rate_constant_per_s": {"rev-vdW-DF2": [3.5, 5.1, 6.2], "r²SCAN+rVV10": [1.6, 3.5, 4.9], "optB88-vdW": [4.0, 5.5, 6.5], "RPBE": [2.2, 4.0, 5.3], "range": [2.4, 2.0, 1.6], "range_without_RPBE": [2.4, 2.0, 1.6]}}, "backward": {"rev-vdW-DF2_zero_point_change_to_the_top_eV": -0.05, "rev-vdW-DF2_prefactor_over_the_top_at_300_°C_per_s": "1.1e+13", "log10_rate_constant_per_s": {"rev-vdW-DF2": [4.0, 5.6, 6.8], "r²SCAN+rVV10": [3.3, 5.0, 6.3], "optB88-vdW": [3.6, 5.3, 6.5], "RPBE": [4.4, 6.0, 7.1], "range": [1.1, 1.0, 0.8], "range_without_RPBE": [0.7, 0.6, 0.5]}}}, "in_rev-vdW-DF2": {"apart": {"CH3C(CH3)NCCH3*": "C to 2 Al; N to 1 Al", "CH3C(CH2)NCCH3*": "C to 1 Al; N to 1 Al; C to 2 Al", "H*": "H to 1 Al"}, "along_the_path": {"before": {"eV_against_the_top_on_the_structures_mesh": -1.02, "parting_C8–H9_Å": 1.1, "bonded": "C to 2 Al; N to 1 Al"}, "top": {"eV_against_the_top_on_the_structures_mesh": 0.0, "parting_C8–H9_Å": 1.76, "bonded": "C to 2 Al; N to 1 Al; H to 1 Al"}, "after": {"eV_against_the_top_on_the_structures_mesh": -0.31, "parting_C8–H9_Å": 3.25, "bonded": "C to 2 Al; N to 1 Al; H to 1 Al"}}, "at_the_top": {"bonds_to_the_slab_Å": {"C5–Al(s)": [2.06, 2.06], "N6–Al(s)": [1.94], "H9–Al(s)": [1.72]}, "own_bonds_Å": {"C1–C5": 1.53, "C5–N6": 1.44, "N6–C7": 1.37, "C7–C8": 1.39, "C7–C12": 1.5}, "bader_charge_e": -2.23, "bader_charges_e": {"C1": 0.02, "C5": -0.83, "N6": -1.35, "C7": 0.43, "C8": -0.07, "C12": 0.02}, "work_function_eV": {"clean": 4.06, "with_it": 3.82}, "largest_move_of_a_slab_atom_Å": 0.44, "wavenumbers_cm-1": "652i 72 108 140 164 205 229 252 271 294 338 397 451 461 498 600 666 701 785 831 889 978 994 1004 1007 1058 1102 1117 1312 1344 1350 1369 1409 1422 1431 1453 1501 2892 2915 2943 2972 2984 3022 3047 3142", "structure_Å": "C1 0.00 0.00 2.64; H2 -0.18 -0.80 3.38; H3 0.41 0.87 3.17; H4 -0.99 0.31 2.25; C5 0.86 -0.53 1.49; N6 1.96 -1.41 1.83; C7 2.79 -1.19 2.89; C8 3.78 -2.12 3.18; H9 4.99 -1.80 1.94; H10 4.45 -1.96 4.02; H11 3.69 -3.15 2.83; C12 2.83 0.13 3.61; H13 3.81 0.26 4.09; H14 2.06 0.22 4.38; H15 2.68 0.97 2.90; Al(s) -0.33 -1.35 0.02; Al(s) 1.69 0.74 0.08; Al(s) 2.58 -2.41 0.29; Al(s) 5.58 -1.49 0.35"}}, "run_times": ["a search for a fragment's poses with the learned potential PET-MAD (103 atoms): 1,401 s on 16 vCPUs (Intel Xeon).", "a search for a step's saddles with the learned potential PET-MAD (103 atoms): 632 s on 16 vCPUs (AMD EPYC).", "rev-vdW-DF2 search for a saddle and its ends in our DFT code, with the learned potential PET-MAD choosing the steps (103 atoms): 953 s on 16 vCPUs (AMD EPYC).", "rev-vdW-DF2 relaxation of a slab in our DFT code (88 atoms): 45 s on 16 vCPUs (AMD EPYC).", "rev-vdW-DF2 single point on a slab in our DFT code, with a search for lower electronic states, 3 runs (88 to 103 atoms): 29 to 359 s each on 16 vCPUs (AMD EPYC, Intel Xeon).", "r²SCAN+rVV10 single point on a slab in our DFT code, with a search for lower electronic states, 2 runs (88 to 103 atoms): 112 to 160 s each on 16 vCPUs (AMD EPYC).", "optB88-vdW single point on a slab in our DFT code, with a search for lower electronic states, 2 runs (88 to 103 atoms): 32 to 45 s each on 16 vCPUs (AMD EPYC).", "RPBE single point on a slab in our DFT code, with a search for lower electronic states, 2 runs (88 to 103 atoms): 34 to 57 s each on 16 vCPUs (AMD EPYC, Intel Xeon).", "searches for saddles and their ends with a learned potential, and not DFT (103 atoms): 21 s on one shared H100.", "rev-vdW-DF2 force constants of an adsorbate by finite differences in our DFT code, 3 runs (103 atoms): 729 to 1,110 s each on 16 vCPUs (AMD EPYC, Intel Xeon)."]}